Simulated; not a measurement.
{"material": "amorphous SiO₂/largely crystalline HfO₂ with an oxide layer of 50% Dy and 50% Li", "family": "dipole layers between amorphous silica and largely crystalline hafnia", "design": {"dopant": "Li", "codopant": "Dy", "share": 50}, "added_cations_1e14_per_cm2": {"Dy": 3.63, "Li": 3.63}, "method": "Learned potentials made this structure. NEP89 quenched the two films, and PET-MAD relaxed them, and then, with every mass set to 25 u, melted the middle of the stack at 5000 K, held it at 3200 K for 4.5 ps, cooled it to 1400 K in 9 ps and then to 100 K, and relaxed it. r²SCAN in our DFT code at 500 eV (PAW, Γ point, dipole correction) then relaxed it for up to 12 steps, towards 0.12 eV/Å. Atoms tagged 0 stayed where the potentials put them, and those tagged 2 moved as one body. The undoped stacks' and crystalline oxides' values were calculated beforehand in our DFT code, with the same PAW files. A threshold shift is the vacuum step of a blank, which is the same stack with a layer of HfO₂, less this stack's. The learned potential is poor for open 4f shells, so it melted Y in place of Dy, and only the DFT relaxation tells the two apart. There Dy is trivalent, with its 4f electrons held in the core, so their levels are left out of the gap.", "check_against_measurements": "This method missed its check: for six elements, differences between mean shifts were 0.32 V off, where 0.25 was allowed and predicting no change gives 0.44. That supports a large change's direction, and not its size. The other quantities are unchecked. Measured with Dy alone, in other stacks: about −0.25 V from a 1 nm cap, of which an unknown share reached the interface (Van Elshocht et al., Journal of Vacuum Science and Technology B 27, 209, 2009). No measured shift was compared for Li.", "limits": "There is no silicon channel, gate metal or fixed charge, and the layer was put at the interface by hand. The potentials have no explicit long-range electrostatics. PET-MAD's energies favour large dipoles more than r²SCAN's do, so it probably exaggerates differences between layers. The slab's free faces can set its gap. The melt's height is fixed by an assumed volume for each oxide, which the added thickness mostly repeats.", "note": "This is one small glass. Its step scatters from glass to glass by 0.6 to 1.2 V, depending on the layer, so only the mean of many is a prediction. A state's shares are as our DFT code divides it among the atoms, and another division would give other shares.", "caution": "Some of these results are doubtful; see the notes after them.", "zero_of_the_shifts": "The blank only adds HfO₂ to HfO₂, which should shift nothing, yet its vacuum step lies 0.26 ± 0.05 V from that of the stack with no layer, for an unknown cause. So the zero of these shifts is unsure by about that much, and those from the blank were mostly more negative than the measured ones.", "threshold_shift_of_all_cells_V": {"mean": -0.614, "standard_error": 0.071, "cells": 128, "mean_from_the_stack_with_no_layer": -0.349}, "r2SCAN": {"vacuum_step_hafnia_less_silica_eV": -1.554, "slab_gap_eV": 4.131, "highest_filled_state_shares": {"Si": 0.03, "O": 0.93, "Hf": 0.01, "Dy": 0.02, "Li": 0.01}, "lowest_empty_state_shares": {"Si": 0.0, "O": 0.4, "Hf": 0.6, "Dy": 0.0, "Li": 0.0}, "threshold_shift_V": 0.046, "largest_force_left_eV_per_angstrom": 0.063, "dopants": {"Dy": {"effective_coordination_number": 5.16, "oxygen_bond_angstrom": 2.251, "share_of_its_oxygens_on_Si": 0.65, "share_of_its_oxygens_on_Hf": 0.41}, "Li": {"effective_coordination_number": 3.38, "oxygen_bond_angstrom": 1.966, "share_of_its_oxygens_on_Si": 0.67, "share_of_its_oxygens_on_Hf": 0.4}}, "Si_O_Si_bridges": 41, "oxygens_on_one_Si": 14, "O_O_bonds": 0}, "structure_from_the_learned_potentials": {"cell_angstrom": [10.5, 10.5, 28.0], "elements": "Si O O O O O O Si O Si O O Si O Si Si O O O O O O O Si O Si Si Si O Si O O Si O Si O O O Si Si O O O O O O Si Si O O O O O O Si Si O O O O O Si Si O O O O Si O Si O Si O Hf Hf O Hf Hf Hf O O Hf Hf O O Hf Hf O Hf O O O O O O O Hf O Hf Hf O O O Hf O O O O O O Hf O O Hf O O O Hf O O O Hf O O O Hf O Hf O O O O O O O Hf Hf O Hf Hf O O O O Dy Li Li O Dy Li Dy O O O Li Dy O O O O", "tags": "0001010101010001011001101010100111000001011010011110001100101100101111101222212122212212112121222111122122112211111112222221122111212121122121111111111111111111", "positions_angstrom": [[4.192, 7.309, 6.193], [10.113, 2.678, 6.869], [5.676, 0.878, 5.071], [5.805, 1.603, 12.744], [7.445, 2.252, 6.576], [4.055, 7.316, 12.508], [2.158, 2.069, 6.348], [3.812, 8.411, 11.315], [2.629, 6.923, 5.966], [1.446, 2.065, 12.444], [1.363, 6.406, 8.294], [4.882, 5.792, 9.661], [7.486, 5.762, 8.527], [6.693, 7.176, 8.414], [5.198, 10.013, 5.89], [8.37, 0.35, 9.751], [8.448, 8.192, 6.326], [7.776, 5.416, 10.047], [0.542, 8.916, 12.402], [10.499, 6.681, 5.926], [5.989, 3.708, 5.203], [3.811, 3.219, 9.836], [0.01, 7.924, 10.03], [3.377, 1.341, 7.143], [3.967, 9.888, 11.888], [1.363, 6.176, 6.666], [0.916, 9.924, 13.669], [5.959, 2.256, 5.953], [7.336, 8.621, 15.296], [1.162, 3.162, 7.029], [6.44, 9.789, 6.911], [4.784, 9.487, 15.548], [1.294, 6.959, 9.828], [9.441, 10.26, 10.807], [8.837, 1.728, 7.174], [5.156, 6.067, 5.834], [8.263, 9.516, 8.73], [6.666, 4.734, 7.573], [5.213, 7.354, 9.031], [0.822, 5.143, 12.304], [4.788, 8.552, 5.287], [6.071, 3.597, 10.916], [3.966, 4.779, 11.874], [4.737, 2.256, 7.053], [7.18, 1.043, 10.699], [1.644, 3.34, 8.585], [6.424, 5.077, 5.979], [6.311, 9.529, 16.142], [5.981, 8.746, 17.569], [6.706, 0.468, 16.749], [0.648, 3.52, 12.487], [8.926, 6.031, 7.844], [8.643, 1.626, 8.781], [3.774, 10.405, 6.559], [4.71, 4.381, 10.494], [6.815, 2.372, 11.758], [4.245, 7.67, 7.791], [7.83, 5.786, 5.479], [5.113, 8.383, 10.258], [1.404, 4.589, 6.343], [8.671, 7.906, 11.983], [9.857, 8.748, 11.283], [8.938, 6.659, 6.333], [8.978, 0.225, 6.561], [2.419, 9.95, 14.119], [2.813, 1.052, 8.64], [2.595, 7.81, 10.373], [2.477, 2.362, 9.56], [1.7, 1.83, 10.856], [3.61, 5.844, 13.02], [0.459, 0.946, 13.129], [8.029, 9.513, 7.119], [4.227, 2.608, 15.683], [9.466, 1.533, 22.502], [4.219, 9.367, 21.401], [0.72, 7.928, 22.926], [5.968, 1.532, 22.503], [0.65, 3.29, 17.313], [9.466, 6.783, 22.501], [4.12, 9.433, 19.178], [2.468, 8.25, 21.109], [7.716, 9.37, 21.404], [2.468, 6.78, 22.498], [0.751, 4.396, 19.208], [0.714, 5.487, 22.868], [0.718, 4.116, 21.4], [9.484, 5.751, 18.837], [7.712, 5.489, 22.875], [2.522, 0.254, 18.826], [0.714, 10.005, 19.354], [7.719, 2.682, 22.928], [9.57, 9.276, 17.41], [5.968, 3.002, 21.113], [2.301, 9.547, 17.239], [7.719, 7.931, 22.929], [4.217, 7.928, 22.927], [7.716, 4.119, 21.403], [7.569, 1.462, 18.97], [7.794, 6.846, 16.04], [6.101, 0.044, 18.769], [7.733, 9.476, 19.378], [2.468, 3.0, 21.108], [4.216, 2.679, 22.927], [3.938, 8.355, 17.287], [7.713, 0.24, 22.877], [9.456, 0.28, 20.918], [5.97, 5.978, 16.586], [9.392, 4.425, 17.309], [0.72, 2.678, 22.926], [2.463, 0.276, 20.916], [2.41, 5.815, 18.666], [7.836, 6.658, 18.154], [4.245, 6.79, 18.628], [3.962, 2.943, 17.633], [1.105, 5.636, 10.793], [2.459, 7.055, 16.77], [0.66, 3.325, 15.368], [0.718, 9.366, 21.4], [9.466, 8.254, 21.113], [5.963, 0.279, 20.917], [0.714, 0.237, 22.87], [4.218, 4.117, 21.4], [2.464, 5.525, 20.916], [4.148, 4.349, 19.218], [2.483, 4.45, 17.161], [5.968, 6.78, 22.502], [5.962, 5.528, 20.915], [5.961, 5.51, 18.588], [9.775, 1.843, 17.735], [0.603, 6.932, 18.532], [4.218, 0.237, 22.872], [7.759, 3.003, 15.641], [5.969, 8.253, 21.114], [4.446, 1.328, 18.652], [9.455, 5.529, 20.916], [7.926, 2.915, 17.647], [9.323, 0.126, 18.791], [9.467, 3.004, 21.113], [2.468, 1.53, 22.5], [0.529, 8.27, 16.668], [4.217, 5.486, 22.871], [9.8, 6.853, 15.894], [7.714, 4.345, 19.266], [9.919, 5.611, 12.946], [4.16, 0.583, 13.888], [2.683, 5.659, 15.587], [5.524, 0.099, 11.16], [4.218, 5.409, 14.422], [9.287, 3.722, 14.281], [2.534, 3.078, 14.836], [5.87, 4.153, 15.237], [1.982, 5.749, 13.28], [2.799, 2.188, 13.259], [0.125, 9.183, 14.875], [9.935, 7.622, 13.854], [7.933, 5.869, 12.064], [8.008, 3.202, 12.497], [2.091, 1.962, 17.89], [7.61, 5.555, 14.417], [5.94, 3.666, 17.522]]}, "structure_after_r2SCAN": {"cell_angstrom": [10.5, 10.5, 28.0], "elements": "Si O O O O O O Si O Si O O Si O Si Si O O O O O O O Si O Si Si Si O Si O O Si O Si O O O Si Si O O O O O O Si Si O O O O O O Si Si O O O O O Si Si O O O O Si O Si O Si O Hf Hf O Hf Hf Hf O O Hf Hf O O Hf Hf O Hf O O O O O O O Hf O Hf Hf O O O Hf O O O O O O Hf O O Hf O O O Hf O O O Hf O O O Hf O Hf O O O O O O O Hf Hf O Hf Hf O O O O Dy Li Li O Dy Li Dy O O O Li Dy O O O O", "tags": "0001010101010001011001101010100111000001011010011110001100101100101111101222212122212212112121222111122122112211111112222221122111212121122121111111111111111111", "positions_angstrom": [[4.192, 7.309, 6.193], [10.113, 2.678, 6.869], [5.676, 0.878, 5.071], [5.672, 1.673, 12.549], [7.445, 2.252, 6.576], [3.841, 7.321, 12.456], [2.158, 2.069, 6.348], [3.728, 8.428, 11.262], [2.629, 6.923, 5.966], [1.232, 1.995, 12.3], [1.363, 6.406, 8.294], [4.808, 5.77, 9.603], [7.486, 5.762, 8.527], [6.693, 7.176, 8.414], [5.198, 10.013, 5.89], [8.387, 0.34, 9.733], [8.448, 8.192, 6.326], [7.706, 5.405, 10.053], [0.589, 8.901, 12.311], [10.499, 6.681, 5.926], [5.989, 3.708, 5.203], [3.523, 3.343, 10.168], [-0.04, 7.91, 9.972], [3.377, 1.341, 7.143], [3.884, 9.906, 11.816], [1.363, 6.176, 6.666], [0.829, 9.915, 13.601], [5.959, 2.256, 5.953], [7.21, 8.523, 14.918], [1.162, 3.162, 7.029], [6.44, 9.789, 6.911], [4.63, 9.333, 15.235], [1.264, 6.979, 9.79], [9.501, 10.285, 10.753], [8.837, 1.728, 7.174], [5.156, 6.067, 5.834], [8.263, 9.516, 8.73], [6.666, 4.734, 7.573], [5.213, 7.354, 9.031], [0.769, 5.042, 12.165], [4.788, 8.552, 5.287], [6.019, 3.355, 10.446], [4.611, 4.858, 12.025], [4.737, 2.256, 7.053], [7.186, 0.959, 10.685], [1.644, 3.34, 8.585], [6.424, 5.077, 5.979], [6.167, 9.396, 15.775], [5.91, 8.53, 17.179], [6.522, 0.33, 16.421], [0.413, 3.444, 12.265], [8.926, 6.031, 7.844], [8.643, 1.626, 8.781], [3.774, 10.405, 6.559], [4.753, 4.359, 10.455], [6.734, 2.373, 11.56], [4.245, 7.67, 7.791], [7.83, 5.786, 5.479], [5.098, 8.342, 10.288], [1.404, 4.589, 6.343], [8.67, 7.978, 11.948], [9.874, 8.772, 11.224], [8.938, 6.659, 6.333], [8.978, 0.225, 6.561], [2.303, 10.077, 14.085], [2.813, 1.052, 8.64], [2.546, 7.867, 10.275], [2.395, 2.334, 9.59], [1.473, 1.673, 10.726], [3.674, 5.806, 12.972], [0.275, 0.902, 13.058], [8.029, 9.513, 7.119], [4.111, 2.505, 15.36], [9.32, 1.312, 22.179], [4.072, 9.146, 21.078], [0.573, 7.707, 22.603], [5.821, 1.311, 22.18], [0.511, 3.062, 17.028], [9.32, 6.562, 22.178], [4.015, 9.217, 18.833], [2.322, 8.029, 20.786], [7.57, 9.149, 21.082], [2.321, 6.558, 22.175], [0.608, 4.163, 18.896], [0.568, 5.266, 22.545], [0.571, 3.895, 21.077], [9.365, 5.522, 18.53], [7.566, 5.268, 22.552], [2.412, 0.047, 18.5], [0.57, 9.758, 18.98], [7.572, 2.461, 22.605], [9.275, 9.011, 17.134], [5.821, 2.781, 20.79], [2.205, 9.348, 16.928], [7.572, 7.71, 22.606], [4.07, 7.707, 22.604], [7.569, 3.898, 21.08], [7.416, 1.25, 18.649], [7.684, 6.853, 15.904], [5.954, -0.168, 18.438], [7.564, 9.275, 19.07], [2.321, 2.779, 20.785], [4.069, 2.458, 22.604], [3.823, 8.135, 16.919], [7.566, 0.019, 22.554], [9.309, 0.059, 20.594], [5.942, 5.845, 16.353], [9.252, 4.208, 16.982], [0.573, 2.457, 22.603], [2.316, 0.054, 20.593], [2.299, 5.611, 18.371], [7.719, 6.494, 17.994], [4.132, 6.583, 18.296], [3.834, 2.764, 17.321], [1.1, 5.635, 10.713], [2.282, 6.868, 16.527], [0.548, 3.226, 15.102], [0.571, 9.145, 21.077], [9.32, 8.033, 20.79], [5.816, 0.058, 20.594], [0.568, 0.016, 22.547], [4.071, 3.896, 21.077], [2.318, 5.304, 20.592], [3.999, 4.139, 18.918], [2.349, 4.25, 16.87], [5.821, 6.559, 22.179], [5.815, 5.308, 20.592], [5.854, 5.32, 18.305], [9.62, 1.612, 17.394], [0.479, 6.726, 18.32], [4.071, 0.016, 22.55], [7.601, 2.852, 15.334], [5.822, 8.032, 20.79], [4.308, 1.128, 18.324], [9.308, 5.308, 20.593], [7.772, 2.703, 17.318], [9.159, -0.081, 18.476], [9.32, 2.783, 20.79], [2.321, 1.309, 22.177], [0.394, 8.124, 16.535], [4.07, 5.265, 22.548], [9.694, 6.702, 15.725], [7.591, 4.112, 18.951], [9.93, 5.642, 12.845], [4.046, 0.68, 13.754], [2.433, 5.49, 15.331], [5.483, 0.1, 11.143], [4.128, 5.537, 14.466], [9.149, 3.734, 14.117], [2.392, 3.06, 14.594], [5.778, 4.089, 14.936], [2.081, 5.369, 13.08], [2.625, 2.198, 13.028], [0.053, 9.085, 14.76], [9.862, 7.575, 13.735], [7.884, 5.98, 12.039], [7.82, 3.307, 12.335], [1.968, 1.744, 17.566], [7.555, 5.525, 14.277], [5.795, 3.51, 17.202]]}, "notes_on_the_results": {"known_limit": "Where our DFT code holds a lanthanide's 4f shell in the core, it uses pslibrary's PAW files with an added f projector. That projector was set by agreement with VASP, so a repeat in VASP isn't wholly independent. "}, "run_times": ["melt and quench of 2 cells with the learned potential PET-MAD, 64 runs (160 atoms): 2,082 to 7,195 s each on 4 vCPUs (AMD EPYC, Intel Xeon).", "r²SCAN relaxation in our DFT code, 128 runs (160 atoms): 103 to 866 s each on 16 vCPUs (AMD EPYC, Intel Xeon).", "HSE06 single point in our DFT code, 4 runs (160 atoms): 633 to 886 s each on 16 vCPUs (AMD EPYC, Intel Xeon)."]}